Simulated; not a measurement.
{"material": "amorphous La₀.₉Mg₀.₁O₁.₄₅ on GaN", "family": "amorphous insulators on GaN and silicon carbide", "design": {"channel": "GaN", "host": "La", "guest": "Mg", "share": 0.1, "nitrogen": 0}, "what": "one cell of amorphous La₀.₉Mg₀.₁O₁.₄₅", "formula": "La34Mg4O55", "method": "Quenched from the melt with the learned potential PET-MAD, which also gave the vibrations, and relaxed with its cell in r²SCAN (our DFT code). The gap with vibrations is from one snapshot, so its difference from the gap at rest is noisy. A gap is at Γ. It passes over one filled level for every 20 anions, and up to as many empty ones that are spread over fewer than ten atoms. The optical permittivity is from r²SCAN in VASP.", "check_against_measurements": {"summary": "Barriers for holes were compared with 18 photoemission values from three groups, mostly of simple oxides on GaN. A change of insulator within one group's values was 0.63 eV off, against 1.03 eV for predicting no change, but among the metal oxides alone it was hardly better than predicting no change. Barriers for electrons failed the same check (1.6 eV off, no better than no change), and oxynitrides, the interface's own dipole and the other properties are unchecked.", "properties": {"barrier for holes": {"bar": "missed, with an error in a change of 0.63 eV, where 0.5 was allowed and predicting no change gives 1.03", "least_change_taken_as_resolved": "0.65 eV"}}, "failed": {"barrier for electrons": "an error in a change of 1.63 eV, against a bar of 0.50 and 1.60 for predicting no change"}}, "known_limit": "Against 12 measured cases on GaN and SiC, ten of this method's conduction edges were within about 0.8 eV, as often high as low. MgO's was about 3 eV too low, and that of an oxide of Al and Ti 1.5 eV too high. So a change in the barrier for electrons between insulators was no better than predicting none.", "caveats": ["By our own rule, a cell is partly crystallised if its cations' strongest Bragg peak is over half a perfect crystal's. Glassy ones have 0.15 to 0.4 of it, and some lie between.", "The hybrid's gaps of these glasses can miss those of real films by about 2 eV either way. Silica's is 9.9 eV against a measured 8.9 (Afanas'ev and Stesmans, 2000), and MgO's barriers on GaN are 2.3 eV for holes and 0.1 for electrons, against a measured 1.2 and 2.8 (Supardan and colleagues, 2019)."], "quench_ps": 13.8, "partly_crystallised": false, "density_g_cm3": 5.904, "optical_permittivity_zz": 4.192, "gap_ev": {"r2scan": 3.689, "hse06": 4.689, "dielectric_dependent_pbe0": 5.332, "dielectric_dependent_pbe0_with_vibrations": 4.941}, "cations": {"La": {"anions_around": 6.265, "median_bond_angstrom": 2.474}, "Mg": {"anions_around": 4.0, "median_bond_angstrom": 1.984}}, "largest_force_left_ev_angstrom": 0.024, "structure_from_learned_potential": {"lattice_angstrom": [[11.736, 0.0, 0.0], [0.0, 11.736, 0.0], [0.0, 0.0, 11.736]], "sites_fractional": [["La", 0.1718, 0.801, 0.1573], ["Mg", 0.3927, 0.5301, 0.4266], ["La", 0.1209, 0.5407, 0.9615], ["La", 0.6959, 0.2515, 0.6952], ["O", 0.2778, 0.2639, 0.681], ["La", 0.0962, 0.3101, 0.2225], ["La", 0.942, 0.5166, 0.7157], ["La", 0.3692, 0.4756, 0.142], ["O", 0.6194, 0.0371, 0.0994], ["La", 0.8866, 0.3247, 0.9261], ["O", 0.3783, 0.5646, 0.6696], ["O", 0.4292, 0.8075, 0.911], ["La", 0.0993, 0.2639, 0.5783], ["Mg", 0.3811, 0.3941, 0.6549], ["O", 0.0829, 0.9426, 0.2816], ["O", 0.0231, 0.404, 0.0641], ["O", 0.5177, 0.526, 0.9947], ["La", 0.7159, 0.8609, 0.1517], ["O", 0.6753, 0.3679, 0.5303], ["Mg", 0.0874, 0.7543, 0.6862], ["La", 0.396, 0.6089, 0.8621], ["O", 0.3466, 0.9204, 0.4682], ["La", 0.6195, 0.5328, 0.6307], ["O", 0.0546, 0.3807, 0.8197], ["O", 0.4304, 0.9612, 0.7105], ["La", 0.5375, 0.291, 0.3932], ["La", 0.5949, 0.8581, 0.7809], ["O", 0.5826, 0.6583, 0.7863], ["La", 0.9593, 0.0465, 0.707], ["La", 0.8887, 0.53, 0.1556], ["O", 0.3509, 0.9125, 0.1554], ["La", 0.1131, 0.5688, 0.4165], ["O", 0.887, 0.9371, 0.0663], ["La", 0.0455, 0.0601, 0.0313], ["O", 0.5291, 0.6309, 0.4765], ["O", 0.0357, 0.6719, 0.1021], ["La", 0.6993, 0.5931, 0.9442], ["La", 0.3724, 0.0957, 0.587], ["O", 0.979, 0.4648, 0.3153], ["La", 0.4742, 0.9187, 0.3176], ["O", 0.4015, 0.3775, 0.4933], ["O", 0.7712, 0.432, 0.7791], ["O", 0.7423, 0.0398, 0.7276], ["O", 0.5586, 0.1545, 0.5587], ["O", 0.6935, 0.9086, 0.3456], ["O", 0.9097, 0.1888, 0.1476], ["O", 0.693, 0.2263, 0.9084], ["O", 0.9456, 0.8392, 0.7296], ["O", 0.2266, 0.4505, 0.2818], ["O", 0.8976, 0.5831, 0.9253], ["La", 0.744, 0.0411, 0.9374], ["La", 0.7115, 0.2579, 0.1687], ["O", 0.0425, 0.7346, 0.5241], ["O", 0.1266, 0.8763, 0.9857], ["La", 0.5242, 0.327, 0.9315], ["O", 0.2869, 0.6637, 0.4341], ["O", 0.3014, 0.4331, 0.942], ["O", 0.3009, 0.6588, 0.0688], ["Mg", 0.424, 0.78, 0.0767], ["O", 0.2005, 0.1873, 0.0926], ["O", 0.453, 0.1129, 0.3258], ["O", 0.7307, 0.8147, 0.9285], ["La", 0.9428, 0.779, 0.9345], ["O", 0.6553, 0.8408, 0.5957], ["O", 0.81, 0.5895, 0.5717], ["O", 0.5037, 0.2916, 0.1372], ["O", 0.1495, 0.0685, 0.5769], ["O", 0.5254, 0.3733, 0.7397], ["O", 0.7575, 0.4119, 0.0481], ["O", 0.1386, 0.0751, 0.8426], ["O", 0.9051, 0.9758, 0.5056], ["O", 0.7342, 0.4248, 0.2886], ["La", 0.4011, 0.1178, 0.1189], ["La", 0.3897, 0.7486, 0.5773], ["O", 0.3973, 0.169, 0.9265], ["O", 0.0188, 0.2234, 0.3893], ["O", 0.7478, 0.6648, 0.1416], ["La", 0.6978, 0.0229, 0.5114], ["O", 0.4846, 0.4854, 0.2947], ["La", 0.8446, 0.7806, 0.5558], ["La", 0.1435, 0.9099, 0.4704], ["La", 0.6276, 0.6061, 0.3025], ["La", 0.8524, 0.3612, 0.4391], ["O", 0.9168, 0.123, 0.8933], ["O", 0.2294, 0.8286, 0.6782], ["O", 0.9017, 0.2317, 0.6306], ["O", 0.0427, 0.4492, 0.5507], ["La", 0.222, 0.2563, 0.8774], ["O", 0.7551, 0.1825, 0.362], ["O", 0.5348, 0.7603, 0.1995], ["La", 0.2777, 0.9292, 0.841], ["La", 0.9196, 0.0676, 0.3173], ["O", 0.0848, 0.6445, 0.8033]]}, "structure_after_r2scan": {"lattice_angstrom": [[11.307, 0.437, -0.128], [0.437, 11.995, 0.187], [-0.128, 0.187, 11.841]], "sites_fractional": [["La", 0.1705, 0.7424, 0.1648], ["Mg", 0.3771, 0.5888, 0.4125], ["La", 0.1142, 0.5032, 0.983], ["La", 0.6856, 0.2269, 0.6605], ["O", 0.2763, 0.2809, 0.685], ["La", 0.1081, 0.3055, 0.2307], ["La", 0.9257, 0.5572, 0.7349], ["La", 0.4048, 0.4745, 0.128], ["O", 0.6502, 0.0861, 0.0994], ["La", 0.874, 0.326, 0.9076], ["O", 0.4112, 0.5808, 0.6675], ["O", 0.477, 0.7666, 0.8898], ["La", 0.0784, 0.29, 0.6278], ["Mg", 0.3703, 0.4097, 0.6455], ["O", 0.145, 0.9165, 0.2719], ["O", 0.0017, 0.3716, 0.0709], ["O", 0.5217, 0.528, 0.9458], ["La", 0.7057, 0.8746, 0.1676], ["O", 0.644, 0.3825, 0.5158], ["Mg", 0.1011, 0.7456, 0.7111], ["La", 0.3461, 0.6157, 0.8495], ["O", 0.3316, 0.9197, 0.4891], ["La", 0.6243, 0.5284, 0.6458], ["O", 0.0514, 0.3752, 0.8178], ["O", 0.4318, 0.9611, 0.7297], ["La", 0.5007, 0.3288, 0.3997], ["La", 0.6296, 0.8844, 0.7708], ["O", 0.7194, 0.68, 0.7422], ["La", 0.9773, 0.0283, 0.7135], ["La", 0.8684, 0.5149, 0.1498], ["O", 0.365, 0.9226, 0.0793], ["La", 0.1182, 0.5488, 0.4426], ["O", 0.8878, 0.9305, 0.0884], ["La", 0.0562, 0.0354, 0.1042], ["O", 0.4809, 0.7083, 0.4384], ["O", 0.0246, 0.6537, 0.0938], ["La", 0.6767, 0.6398, 0.941], ["La", 0.3233, 0.09, 0.6175], ["O", 0.981, 0.4946, 0.3196], ["La", 0.3872, 0.8592, 0.3032], ["O", 0.3254, 0.447, 0.4829], ["O", 0.7863, 0.4207, 0.729], ["O", 0.7529, 0.0299, 0.7392], ["O", 0.5039, 0.1605, 0.5282], ["O", 0.7341, 0.8223, 0.3555], ["O", 0.9458, 0.1691, 0.2235], ["O", 0.7031, 0.2256, 0.8561], ["O", 0.9658, 0.8421, 0.7595], ["O", 0.218, 0.4561, 0.1772], ["O", 0.8781, 0.559, 0.9294], ["La", 0.7688, 0.0536, 0.9438], ["La", 0.7226, 0.247, 0.1943], ["O", 0.0457, 0.711, 0.5548], ["O", 0.1193, 0.8687, 0.999], ["La", 0.5392, 0.3313, 0.9132], ["O", 0.2355, 0.6926, 0.3646], ["O", 0.308, 0.4236, 0.9332], ["O", 0.3186, 0.6607, 0.0546], ["Mg", 0.4399, 0.773, 0.052], ["O", 0.2115, 0.1732, 0.1025], ["O", 0.5118, 0.9971, 0.2899], ["O", 0.724, 0.8455, 0.9469], ["La", 0.943, 0.7842, 0.9539], ["O", 0.6262, 0.8665, 0.5774], ["O", 0.7623, 0.5934, 0.4983], ["O", 0.4993, 0.285, 0.2009], ["O", 0.1178, 0.0603, 0.5581], ["O", 0.5258, 0.3641, 0.7222], ["O", 0.7297, 0.3736, 0.0419], ["O", 0.1884, 0.078, 0.7924], ["O", 0.92, 0.9422, 0.5034], ["O", 0.7395, 0.4333, 0.2833], ["La", 0.4303, 0.1084, 0.1223], ["La", 0.4249, 0.7873, 0.6094], ["O", 0.4172, 0.1778, 0.9393], ["O", 0.0488, 0.282, 0.4261], ["O", 0.7437, 0.6746, 0.133], ["La", 0.6241, 0.0176, 0.4453], ["O", 0.4786, 0.5129, 0.3052], ["La", 0.8191, 0.7789, 0.5348], ["La", 0.1251, 0.877, 0.4637], ["La", 0.6389, 0.6331, 0.3212], ["La", 0.8439, 0.4099, 0.4511], ["O", 0.9512, 0.1237, 0.9233], ["O", 0.2568, 0.7957, 0.7291], ["O", 0.8928, 0.201, 0.6098], ["O", 0.0065, 0.4672, 0.578], ["La", 0.2249, 0.2418, 0.8962], ["O", 0.7321, 0.1736, 0.3887], ["O", 0.5269, 0.7603, 0.1931], ["La", 0.2903, 0.9218, 0.8784], ["La", 0.9396, 0.1216, 0.4204], ["O", 0.1066, 0.6261, 0.825]]}, "run_times": ["r²SCAN and HSE06 on the channel's crystal in our DFT code (4 atoms): 11 s on 16 vCPUs (Intel Xeon).", "melt, quench and vibrations of the glass with PET-MAD, 6 runs (93 atoms): 1,306 to 1,490 s each on 4 vCPUs (AMD EPYC, Intel Xeon).", "r²SCAN relaxation of the glass in our DFT code, 6 runs (93 atoms): 139 to 777 s each on 16 vCPUs (AMD EPYC).", "levels of the glass in our DFT code, once with HSE06 and twice with dielectric-dependent PBE0, 6 runs (93 atoms): 249 to 1,548 s each on 16 vCPUs (AMD EPYC, Intel Xeon).", "melt and quench of the insulator on the channel with PET-MAD, 10 runs (275 atoms): 1,322 to 2,074 s each on 16 vCPUs (AMD EPYC).", "r²SCAN relaxation of the stack in our DFT code, 10 runs (365 atoms): 658 to 1,052 s each on 16 vCPUs (AMD EPYC, Intel Xeon)."]}